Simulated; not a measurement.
{"formula": "Zr5NiSb3", "space_group": "P6_3/mcm", "property": "surface energy and work function", "of": {"face": "(1 1 -2 0)", "termination": "Zr, with 2 Sb at 0.53 Å beneath it as cut"}, "method": {"name": "r²SCAN on a slab", "program": "dft", "known_error": "In our r²SCAN tests, work functions were 0.2 eV too low on average and up to 0.7 (37 faces of 16 crystals), and five elements' mean surface energies within 21% of measurement; compounds' are untested."}, "notes": ["The surface stress is rough: in our test on one face of a metal, it went from 0.8 to 1.9 N/m with the mesh and the thickness.", "The cut isn't flat, but goes round some atoms.", "The cut breaks 25.5 Zr–Sb (2.95 to 3.11 Å) and 18.5 Zr–Zr (3.57 Å) bonds per nm², for the two new faces together.", "The slab is bare and stoichiometric. A learned potential (PET-OMat) chose its cut and starting positions, from which r²SCAN relaxed it. A reconstruction may have been missed, and no other thickness was tried.", "The values leave out spin–orbit coupling."], "values": {"surface_energy_J_per_m2": 1.4, "work_function_eV": 4.04, "tensile_surface_stress_averaged_over_directions_N_per_m": 1.0, "outer_atoms_move_out_from_slab_middle_A": {"Zr": -0.46}}, "structure": {"cell": {"a": 8.613, "c": 5.785}, "sites": [["Zr", "4d", "1/3", "2/3", 0], ["Zr", "6g", 0.2553, 0, 0.25], ["Ni", "2b", 0, 0, 0], ["Sb", "6g", 0.6115, 0, 0.25]], "relaxed_in": "r²SCAN", "starting_structure": "a calculated one from the Materials Project", "slab": {"atoms": 54, "thickness_A": 12.9, "surface_cell": {"a": 5.78, "b": 14.92, "gamma": 90.0}}}, "ground_state": {"method": "r²SCAN", "program": "dft", "energy_above_hull_meV_per_atom": 0, "magnetic_order": "none"}, "run_times": {"this_property": ["The learned potential PET-OMat, first guess at the structure, which DFT may not use (18 atoms): 14 s on 4 vCPUs (AMD EPYC).", "The learned potential PET-OMat, screening and relaxations of candidate slabs, 3 runs (at most 112 atoms): from 55 s (1 face) to 4.1 min (12 faces) on 16 vCPUs (AMD EPYC), summing to 6.3 min.", "r²SCAN relaxation in a fixed cell (36 atoms, 35 k-points, cell with vacuum, 4 steps): 92 s on 4 vCPUs (Intel Xeon 6975P-C).", "r²SCAN relaxation in a fixed cell, 2 runs (cell with vacuum): 6 s (54 atoms, 21 k-points, 6 steps) and 10 s (72 atoms, 15 k-points, 8 steps) on one H100 GPU.", "r²SCAN single point, 3 runs (cell with vacuum): from 35 s (36 atoms, 70 k-points) to 2.8 min (72 atoms, 28 k-points) on 16 vCPUs (AMD EPYC), summing to 5.0 min.", "r²SCAN single point, 2 runs (18 atoms): 5.2 min (630 k-points) and 7.7 min (640 k-points) on 4 vCPUs.", "r²SCAN single point (36 atoms, 336 k-points): 5 s on one H100 GPU.", "r²SCAN relaxation in a fixed cell, 2 runs (36 atoms, 25 k-points, cell with vacuum): 51 s (6 steps) and 72 s (7 steps) on 16 vCPUs (AMD EPYC).", "r²SCAN single point, 3 runs: from 21 s (18 atoms, 588 k-points) to 46 s (36 atoms, 49 k-points, cell with vacuum) on 16 vCPUs (AMD EPYC), summing to 1.9 min.", "Together these used 5.0 vCPU-hours and 20 s of an H100.", "These runs were for 5 cuts of its faces together."]}}